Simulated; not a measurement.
{"title": "Os dissolved in Re", "series": ["Guests in Re, on the host's site", "Os in elemental metals, on the host's site"], "method": "Plane-wave PAW DFT in our DFT code, in a neutral periodic cell of the ideal crystal, of fixed size, at 0 K, with no zero-point energy or spin–orbit coupling. The learned potential PET-OMat-S 1.0 proposed starting structures, and gives none of the values. r²SCAN relaxed them with quicker settings: a 2×2×2 k-mesh, a smearing of 0.2 eV, coarser grids, larger cores for a host's late metals, and plane waves that fade out around 390 eV. r²SCAN's energies are single points at those structures, on a 6×6×5 mesh (interpolated from a coarser one) with that cutoff at 570 eV and a search for lower electronic and magnetic states, and are extrapolated from a smearing of 0.1 eV to none. PBEsol, RPBE and optB86b-vdW gave single points on the coarse mesh, with spin only where r²SCAN has moments and with those structures stretched to each one's own lattice, and take r²SCAN's correction for the mesh.", "definitions": "A solution energy is that of putting one guest atom in the crystal, and is positive where that costs energy. The guest comes from hexagonal close-packed Os. A removed host atom joins the host. A relaxation volume is by how much the defect would swell the crystal at a fixed shape (which the bulk modulus also assumes), from the cell's pressure. The strain energy is roughly what that swelling would take off the solution energy, and hasn't been taken off. A route's highest saddle includes the making of any vacancy, and so is its activation energy in equilibrium, along its easiest direction. Routes and sites that aren't listed aren't compared, and may be lower.", "known_errors": "These solution energies haven't been checked against measurements. In metals, solutes' activation energies by vacancies were on average 6% off the measured ones, and their differences 74%. That misses our mark for the differences. In tests, a final mesh 1.6 times as dense moved 9 solution energies by 0.03 eV on average (0.9% of their size, and 0.06 eV at most). Cells of twice the size moved 15 solution energies by 0.05 eV on average (1.4% of their size, and 0.19 eV at most). VASP in our DFT code's place moved 9 solution energies by 0.01 eV on average (0.3% of their size, and 0.03 eV at most).", "host": {"name": "Re", "structure": "hexagonal close-packed", "space_group": "P6_3/mmc (194)", "r²SCAN lattice constants, Å": [2.759, 2.759, 4.46], "r²SCAN bulk modulus, GPa": 387, "supercell": "96 sites, at least 11.04 Å from their images"}, "sites": {"on the Re site": {"solution energy, eV": {"r²SCAN": -0.28, "PBEsol": -0.24, "RPBE": -0.24, "optB86b-vdW": -0.23}, "agreement": "r²SCAN, PBEsol, RPBE and optB86b-vdW put it from -0.28 to -0.23 eV, a spread of 18% of r²SCAN's value.", "in r²SCAN": {"guest's nearest atoms' distances, Å": {"Re": [2.73, 2.73, 2.73, 2.73, 2.73, 2.73, 2.75, 2.75, 2.75, 2.75, 2.75, 2.75]}, "guest's Bader charge, e": -0.49, "guest's Bader volume, Å³": 15.5, "guest's moment, μB": 0.0, "relaxation volume, Å³": -0.8, "those distances in the perfect crystal, Å": {"Re": [2.74, 2.74, 2.74, 2.74, 2.74, 2.74, 2.76, 2.76, 2.76, 2.76, 2.76, 2.76]}, "guest's distance from the site, Å": 0.0, "largest move of a host atom, Å": 0.02, "strain energy of the fixed cell, eV": 0.0, "atoms around the guest (x y z from it, Å)": "Re 0.00 1.59 -2.21; Re -1.38 -0.80 -2.21; Re 1.38 -0.80 -2.22; Re -1.38 -0.80 2.22; Re 0.00 1.59 2.22; Re 1.38 -0.80 2.22; Re -2.75 0.00 0.00; Re -1.37 2.38 0.00; Re -1.38 -2.38 0.00; Re 1.37 2.38 0.00; Re 2.75 -0.01 0.00; Re 1.38 -2.38 0.00"}}}, "compared": {"each route's highest saddle over the guest on its lowest site, eV": {"by vacancies": {"r²SCAN": 5.48, "PBEsol": 5.78, "RPBE": 5.21, "optB86b-vdW": 5.51}}}, "run_times": ["r²SCAN relaxation of the perfect supercell, in our DFT code (96 atoms): 49 s on 16 vCPUs (AMD EPYC).", "r²SCAN single points at the full cutoff, on the fine mesh with a search for lower electronic states, and on the coarse mesh, in our DFT code, 2 runs (96 atoms): 35 to 36 s each on one H100.", "single points in PBEsol, RPBE, optB86b-vdW, in our DFT code, 2 runs (96 atoms): 15 s each on one H100.", "relaxations of a reference crystal or molecule in each functional, in our DFT code, 4 runs (2 atoms): 10 to 21 s each on 8 vCPUs (AMD EPYC).", "a search for single sites' forms with the learned potential PET-OMat-S 1.0, which only proposes structures (96 atoms): 52 s on 4 vCPUs (AMD EPYC).", "r²SCAN relaxations of one site, in our DFT code (96 atoms): 166 s on 8 vCPUs (AMD EPYC 9755)."]}